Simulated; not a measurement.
{"material": "Hf on GaN(0001)", "family": "contacts to nitride semiconductors", "design": {"semiconductor": "GaN", "face": "(0001)", "contact": "Hf"}, "name": "Hf on GaN(0001)", "semiconductor": "GaN", "semiconductor_face": "(0001)", "contact": "Hf", "contact_structure": "hcp", "contact_space_group": "P6_3/mmc", "spin": "none, so any magnetic order is left out", "terminating_element": null, "segregated_element": null, "method": "Periodic cells of alternating semiconductor and contact, each with two interfaces and its own orientation of the contact, which takes the strain. The learned potential PET-MAD chose each cell's endings and arrangement. Our DFT code then relaxed all but the semiconductor's middle in r²SCAN (PAW, 480 eV). A barrier joins r²SCAN's Fermi level to the bulk's HSE06 band edges through the electrostatic potential in that middle, with spin–orbit coupling in the valence edge. It is the named face's, and the interface energy is the mean of that face's and the opposite one's. The interface energy is against the bulk semiconductor and the strained contact, whose strain energy is the learned potential's, at the chemical potentials given, which are in the middle of any range that is left free, and against the pure element for any added atoms. That with no reservoir has each cell at the potentials that favour it least, of those that the two crystals allow. A relaxation has settled once its forces are under 0.12 eV/Å and the next step promises under 0.03 eV, or once they are under 0.35 eV/Å and two steps have gained under 0.03 eV.", "check_against_measurements": {"summary": "This method failed its comparison with measurements on such contacts. Against published electron barriers of 13 contacts on GaN and AlN, it was 1.16 eV off (root mean square), though studies of n-type and p-type layers differ by more than that among themselves. Within one study, the difference between two contacts was 1.00 eV off, which is worse than the 0.42 eV of predicting none. AlGaN₂, BN, most compounds and interface energies are unchecked. That comparison came before the search was made to favour stoichiometric faces, and a rerun of most of its cases was still worse than predicting none. The calculated gaps of GaN and AlN are 3.15 and 5.61 eV, against a measured 3.43 (Liu et al., MRS Proceedings) and 6.02 (Physical Review B 82, 075208, 2010). So these values are this method's, and aren't known to be a real contact's.", "properties": {}}, "notes": ["on this polar face the barrier is rough, as the potential's slope in the semiconductor's middle is followed in a straight line to the face", "every interface is clean and at 0 K; the search lets the outer 3 to 4 Å of each crystal mix, which for a reactive metal can take up most or all of the contact, as that may be only 11 Å thick", "the search is short and can miss the lowest arrangement, and the barriers have no image lowering or band bending", "the k-mesh is shifted to leave out the zone's centre, so states at a band's very edge aren't sampled; a negative barrier means that the Fermi level lies in the band, and its size is rough", "VASP supplied the band edges' small steps from the k-mesh to the true extrema, and the spin–orbit shift", "in choosing the cells, any more or less N than a stoichiometric face has was priced at whichever end of the semiconductor's range of chemical potentials favours it least", "the search could add or remove outer atoms, so the element that meets the contact needn't be the one that usually ends this face"], "caution": "Some of these results are doubtful; see the notes after them.", "electron_barrier_eV": 2.26, "hole_barrier_eV": 0.89, "hse06_band_gap_eV": 3.15, "interface_energy_J_per_m2": -2.72, "interface_energy_with_no_reservoir_J_per_m2": -1.73, "values_are": "means over the cells", "cells_without_a_result": 0, "barrier_standard_error_eV": 0.27, "barrier_standard_error_is": "from the 0.27 eV by which such a contact's cells usually scatter", "chemical_potentials_against_the_elements_eV": {"Ga": -0.65, "N": -0.65, "Hf": 0.0}, "cells": [{"contact_face": "(0001)", "contact_strains_percent": [-0.3, -0.3], "area_angstrom2": 26.4, "formula": "Ga24Hf22N29", "electron_barrier_eV": 2.26, "hole_barrier_eV": 0.89, "interface_energy_J_per_m2": -2.72, "rough_electron_barrier_at_the_opposite_face_eV": 0.14, "depth_of_the_deepest_atom_whose_bonding_differs_from_the_bulks_angstrom": 5.2, "k_mesh": [6, 6, 1], "largest_force_eV_per_angstrom": 0.043, "relaxation_settled": true, "thickest_mixed_layer_angstrom": 1.4, "contact_atoms": 22, "contact_atoms_over_3.6_angstrom_from_the_semiconductors": 12, "structure_from_the_learned_potential": {"lattice_angstrom": [[0.0, 5.523, 0.0], [-4.783, -2.761, 0.0], [-2.493, -0.693, 41.198]], "species": ["Hf", "Hf", "Hf", "N", "N", "Hf", "Hf", "Hf", "N", "N", "N", "Ga", "Ga", "Ga", "N", "N", "N", "Ga", "Ga", "Ga", "N", "N", "N", "Ga", "Ga", "Ga", "N", "N", "N", "Ga", "Ga", "Ga", "N", "N", "N", "Ga", "Ga", "Ga", "N", "N", "N", "Ga", "Ga", "Ga", "N", "N", "N", "Ga", "Ga", "Ga", "Ga", "N", "Ga", "Ga", "N", "N", "Hf", "N", "N", "N", "Hf", "Hf", "Hf", "Hf", "Hf", "Hf", "Hf", "Hf", "Hf", "Hf", "Hf", "Hf", "Hf", "Hf", "Hf"], "cartesian_positions_angstrom": [[-0.039, 1.857, -15.384], [-3.184, 1.782, -15.385], [-1.545, -0.904, -15.384], [-1.589, 0.91, -14.085], [-4.778, 0.912, -14.084], [-0.021, -0.022, -12.813], [-1.56, 2.737, -12.81], [-3.184, 0.024, -12.813], [-1.586, 2.76, -10.699], [-4.78, 2.761, -10.7], [-3.184, 0.004, -10.7], [-1.593, -0.922, -10.036], [-4.775, -0.922, -10.035], [-3.184, 1.846, -10.036], [-4.779, -0.92, -8.107], [-1.591, -0.919, -8.108], [-3.186, 1.842, -8.108], [-1.592, 2.763, -7.452], [-3.186, 0.002, -7.452], [-4.78, -2.76, -7.451], [-3.187, 0.002, -5.513], [0.0, -0.0, -5.513], [-1.592, 2.761, -5.513], [0.002, 1.841, -4.862], [-1.593, -0.92, -4.862], [-3.187, 1.842, -4.862], [0.0, 1.841, -2.917], [-1.594, -0.92, -2.917], [-3.188, 1.841, -2.917], [-3.188, 0.0, -2.277], [0.0, 0.0, -2.277], [-1.594, 2.761, -2.277], [-3.188, 0.0, -0.32], [0.0, 0.0, -0.32], [-1.594, 2.761, -0.32], [0.0, 1.841, 0.32], [-1.594, -0.92, 0.32], [-3.188, 1.841, 0.32], [0.0, 1.841, 2.277], [-1.594, -0.92, 2.277], [-3.188, 1.841, 2.277], [-3.188, 0.0, 2.917], [0.0, 0.0, 2.917], [-1.594, 2.761, 2.917], [-3.229, -0.015, 4.972], [0.014, 0.02, 4.831], [-1.582, 2.747, 4.838], [-0.072, 1.801, 5.587], [-1.563, -0.95, 5.494], [-3.192, 1.886, 5.568], [-0.818, 4.916, 7.751], [-0.597, 1.442, 7.7], [-2.57, 2.284, 7.949], [-3.939, -0.529, 8.629], [-2.34, 4.074, 8.952], [-4.17, 1.335, 8.984], [-0.906, 4.007, 10.527], [-0.897, 0.082, 11.843], [-4.212, 0.289, 11.928], [-2.357, 3.062, 11.946], [-0.893, 1.957, 12.898], [-2.586, -0.64, 12.958], [-3.986, 2.116, 12.947], [-4.096, -1.62, 15.604], [-2.484, 1.143, 15.605], [-0.895, 3.899, 15.632], [-4.086, 2.059, 18.17], [-0.893, 2.067, 18.17], [-2.483, -0.702, 18.17], [-0.891, 3.902, 20.709], [-2.485, 1.14, 20.703], [-4.08, -1.622, 20.702], [-4.082, 2.063, 23.268], [-0.888, 2.053, 23.269], [-2.478, -0.699, 23.267]]}, "structure_relaxed_in_r2scan": {"lattice_angstrom": [[0.0, 5.523, 0.0], [-4.783, -2.761, 0.0], [-2.488, -0.695, 41.163]], "species": ["Hf", "Hf", "Hf", "N", "N", "Hf", "Hf", "Hf", "N", "N", "N", "Ga", "Ga", "Ga", "N", "N", "N", "Ga", "Ga", "Ga", "N", "N", "N", "Ga", "Ga", "Ga", "N", "N", "N", "Ga", "Ga", "Ga", "N", "N", "N", "Ga", "Ga", "Ga", "N", "N", "N", "Ga", "Ga", "Ga", "N", "N", "N", "Ga", "Ga", "Ga", "Ga", "N", "Ga", "Ga", "N", "N", "Hf", "N", "N", "N", "Hf", "Hf", "Hf", "Hf", "Hf", "Hf", "Hf", "Hf", "Hf", "Hf", "Hf", "Hf", "Hf", "Hf", "Hf"], "cartesian_positions_angstrom": [[-0.034, 1.858, -15.419], [-3.182, 1.786, -15.419], [-1.544, -0.901, -15.42], [-1.586, 0.916, -14.128], [-4.776, 0.913, -14.129], [-0.034, -0.027, -12.762], [-1.554, 2.737, -12.774], [-3.183, 0.041, -12.762], [-1.587, 2.758, -10.676], [-4.786, 2.756, -10.671], [-3.185, 0.006, -10.671], [-1.597, -0.926, -10.046], [-4.777, -0.924, -10.049], [-3.185, 1.846, -10.046], [-4.78, -0.921, -8.105], [-1.593, -0.922, -8.103], [-3.186, 1.841, -8.104], [-1.592, 2.76, -7.453], [-3.187, -0.0, -7.454], [-4.781, -2.762, -7.454], [-3.188, -0.0, -5.513], [0.001, -0.0, -5.513], [-1.593, 2.761, -5.512], [0.001, 1.84, -4.86], [-1.593, -0.921, -4.86], [-3.188, 1.841, -4.86], [0.0, 1.841, -2.917], [-1.594, -0.92, -2.917], [-3.188, 1.841, -2.917], [-3.188, 0.0, -2.277], [0.0, 0.0, -2.277], [-1.594, 2.761, -2.277], [-3.188, 0.0, -0.32], [0.0, 0.0, -0.32], [-1.594, 2.761, -0.32], [0.0, 1.841, 0.32], [-1.594, -0.92, 0.32], [-3.188, 1.841, 0.32], [0.0, 1.841, 2.277], [-1.594, -0.92, 2.277], [-3.188, 1.841, 2.277], [-3.188, 0.0, 2.917], [0.0, 0.0, 2.917], [-1.594, 2.761, 2.917], [-3.227, -0.014, 4.962], [0.006, 0.015, 4.823], [-1.591, 2.744, 4.828], [-0.078, 1.798, 5.564], [-1.569, -0.956, 5.51], [-3.198, 1.886, 5.582], [-0.816, 4.927, 7.758], [-0.623, 1.434, 7.729], [-2.552, 2.28, 7.95], [-3.946, -0.534, 8.632], [-2.332, 4.077, 8.95], [-4.163, 1.338, 8.975], [-0.894, 4.024, 10.52], [-0.885, 0.077, 11.828], [-4.211, 0.316, 11.934], [-2.33, 3.089, 11.948], [-0.882, 1.939, 12.85], [-2.606, -0.602, 12.952], [-3.937, 2.159, 12.932], [-4.088, -1.627, 15.607], [-2.47, 1.145, 15.605], [-0.883, 3.887, 15.666], [-4.083, 2.056, 18.135], [-0.888, 2.067, 18.133], [-2.479, -0.706, 18.131], [-0.885, 3.9, 20.667], [-2.479, 1.135, 20.645], [-4.071, -1.624, 20.649], [-4.075, 2.059, 23.229], [-0.896, 2.066, 23.233], [-2.489, -0.696, 23.232]]}}], "notes_on_the_results": {"notes": ["in cell 1 one or more of the contact's atoms have at least four N neighbours, as in their nitride, which the mixed layer's thickness can miss; the barrier is that of this reacted interface", "in cell 1 the two interfaces together hold much more N than the semiconductor's formula gives, as the search could add and remove atoms; a real contact with less N to draw on could have another barrier", "a negative interface energy may mean that the two crystals gain by reacting, or may come from where a free chemical potential was put in its range. The barrier is that of the arrangements found, and another search could give a different one", "the search could add or remove atoms at the chemical potentials given, as if from a reservoir, and the interface energy includes what that gained; had the two crystals been their only source, with pure elements left over, the same cells would give −1.73 J/m², or less if those elements reacted in turn"]}, "run_times": ["structure search with the learned potential PET-MAD, 2 runs (75 to 170 atoms): 512 to 668 s each on 16 vCPUs (AMD EPYC).", "r²SCAN relaxation in our DFT code (75 atoms): 468 s on 16 vCPUs (AMD EPYC).", "r²SCAN single point in our DFT code (75 atoms): 619 s on 16 vCPUs (Intel Xeon)."]}